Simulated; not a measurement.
{"formula": "La3Ru2Sn7", "space_group": "Cmmm", "property": "optical response and colour of a metal", "method": {"name": "r²SCAN", "program": "dft", "known_error": "In our tests on 21 metals, its reflectance near 633 nm missed the measured one by 4 percentage points in the median, but by 19 to 28 in copper, TiN and AuAl₂, and in an earlier test by 38 in VN."}, "notes": ["The spectrum is that of independent particles, without local fields or spin–orbit coupling. The free electrons' damping isn't calculated, but taken as 0.1 eV. The transitions between bands are smeared by 0.1 eV, and their lifetimes, which would smooth peaks and dips, are left out.", "A reflectance is a flat surface's at normal incidence, and the colour is that of its mirror reflection in daylight. They and ε are means over polarisations. The film is free-standing and has that mean ε, and the sunlight is AM1.5G. The sphere is far smaller than the wavelength, and a value for a range is a mean over photon energy.", "r²SCAN misplaces the f levels of La, so the transitions from or to them are unreliable.", "The lowest plasmon is taken as the first energy at which ε₁ rises through zero with an ε₂ under 2, or under 5 if that zero is sharp. The strongest peak of energy loss can lie far higher. Over 8 eV ε₁ often grazes zero, so the plasmon can be many eV wide, and another zero could have counted. Its energy hasn't been tested against measurement."], "structure": {"cell": {"a": 4.722, "b": 27.978, "c": 4.711}, "sites": [["La", "2a", 0, 0, 0], ["La", "4j", 0, 0.3169, 0.5], ["Ru", "4i", 0, 0.1267, 0], ["Sn", "2c", 0.5, 0, 0.5], ["Sn", "4i", 0, 0.2187, 0], ["Sn", "4i", 0, 0.4126, 0], ["Sn", "4j", 0, 0.0874, 0.5]], "relaxed_in": "r²SCAN", "starting_structure": "a calculated one from the Alexandria database"}, "values": {"unscreened_plasma_energy_of_free_electrons_eV": 2.88, "least_unscreened_plasma_energy_over_polarisations_eV": 2.07, "polarisation_of_plasmon_and_onset": "along c", "lowest_plasmon_eV": 13.8, "interband_onset_eV": null, "reflectance_percent": {"450 nm": 48, "550 nm": 51, "633 nm": 50, "650 nm": 50}, "permittivity_at_633_nm": {"ε1": 3.7, "ε2": 18}, "interband_ε2": {"0.5 eV": 67, "0.75 eV": 37, "1 eV": 24, "1.25 eV": 22, "1.5 eV": 23, "2 eV": 18, "3 eV": 14, "5 eV": 9.4}, "colour_CIELAB": {"L*": 76, "a*": -1, "b*": 2, "C*": 3}, "sunlight_absorbed_by_an_opaque_piece_percent": 46, "daylight_through_a_10_nm_film_percent": 25, "width_of_hyperbolic_range_eV": 0.0, "absorption_of_a_small_sphere_in_water_um2_per_um3": {"400 to 700 nm": 15, "700 to 1350 nm": 6.3}, "mean_interband_ε2_from_800_to_2500_nm": 31}, "ground_state": {"method": "r²SCAN", "program": "dft", "energy_above_hull_meV_per_atom": 20, "magnetic_order": "none"}, "notes_on_the_results": {"notes": ["The free electrons' plasma energy is 2.88 eV (3.2 along a, 2.1 along b and 3.2 along c). The plasmon is given for light polarised along c, where the crystal conducts best. That polarisation's ε₁ first rises through zero at 1.24 eV, but with an ε₂ of 16 that is too damped to count as a plasmon. The lowest zero that is sharp, or has little loss, is the plasmon at 13.80 eV.", "For light polarised along c, the ε₂ of the transitions between bands is already over 1 at 0.3 eV, the lowest energy that is looked at, so no onset is given. A clear window, in which it stays under 1 just above the plasmon, is looked for only where the plasmon lies under 5 eV.", "At 633 nm, by axis, ε is 6.6 + 16i along a, −2.2 + 19i along b and 6.5 + 19i along c. Depending on the polarisation, it reflects 45% along a, 55% along b and 49% along c, a contrast of 10 points.", "The absorption of a small sphere of it in water has no strong, clear peak between 0.5 and 5 eV, but rises to 56 μm² per μm³ by 5 eV. The sphere's plasmon needs ε₁ near −3.5 and a small ε₂.", "From 0.3 eV, the lowest energy that is looked at, to 1.23 eV, ε₁ is negative for one polarisation and positive for another, and that is the widest of several such stretches. But to count as hyperbolic it has to be larger in size than ε₂ in both, and no such range is 0.05 eV wide. Within that stretch it comes nearest at 1.13 eV, where ε is −5.6 + 16i along a, 10 + 28i along b and −1.8 + 18i along c.", "The remaining notes are on the crystal's structure and ground state.", "The crystal's relaxation began in space group P2/m with 12 atoms in the primitive cell, and ended within 0.03 Å of the higher symmetry of space group Cmmm."]}, "run_times": {"this_property": ["r²SCAN single point with independent-particle optics (12 atoms, 196 k-points, 98-point k-mesh for the optics, 215 bands, k·p interpolation between the k-points): 53 s on 16 vCPUs (AMD EPYC)."]}}